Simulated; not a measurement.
{"material": "amorphous SiO₂/largely crystalline HfO₂ with an oxide layer of 75% Gd and 25% Zr", "family": "dipole layers between amorphous silica and largely crystalline hafnia", "design": {"dopant": "Zr", "codopant": "Gd", "share": 75}, "added_cations_1e14_per_cm2": {"Gd": 5.44, "Zr": 1.81}, "method": "Learned potentials made this structure. NEP89 quenched the two films, and PET-MAD relaxed them, and then, with every mass set to 25 u, melted the middle of the stack at 5000 K, held it at 3200 K for 4.5 ps, cooled it to 1400 K in 9 ps and then to 100 K, and relaxed it. r²SCAN in VASP at 420 eV (PAW, Γ point, dipole correction) then relaxed it for up to 12 steps, towards 0.12 eV/Å. Atoms tagged 0 stayed where the potentials put them, and those tagged 2 moved as one body. A threshold shift is the vacuum step of a blank, which is the same stack with a layer of HfO₂, less this stack's. The learned potential is poor for open 4f shells, so it melted Y in place of Gd, and only the DFT relaxation tells the two apart. There Gd is trivalent, with its 4f electrons held in the core, so their levels are left out of the gap. Our DFT code has no PAW file of Eu, Gd or Yb with 4f in the core, so VASP calculated these cells. The undoped ones are our DFT code's.", "check_against_measurements": "This method missed its check: for six elements, differences between mean shifts were 0.32 V off, where 0.25 was allowed and predicting no change gives 0.44. That supports a large change's direction, and not its size. The other quantities are unchecked. Measured with Gd alone, in other stacks: about −0.35 V from a cap of unknown dose, though +0.11 V without the gate's silicon overlayer (Caraveo-Frescas et al., Applied Physics Letters, 2012). No measured shift was compared for Zr.", "limits": "There is no silicon channel, gate metal or fixed charge, and the layer was put at the interface by hand. The potentials have no explicit long-range electrostatics. PET-MAD's energies favour large dipoles more than r²SCAN's do, so it probably exaggerates differences between layers. The slab's free faces can set its gap. The melt's height is fixed by an assumed volume for each oxide, which the added thickness mostly repeats.", "note": "This is one small glass. Its step scatters from glass to glass by 0.6 to 1.2 V, depending on the layer, so only the mean of many is a prediction. A state's shares are of its weight inside VASP's PAW spheres, and another division would give other shares.", "zero_of_the_shifts": "The blank only adds HfO₂ to HfO₂, which should shift nothing, yet its vacuum step lies 0.26 ± 0.05 V from that of the stack with no layer, for an unknown cause. So the zero of these shifts is unsure by about that much, and those from the blank were mostly more negative than the measured ones. This layer's mean shift is negative from the blank and positive from the stack with no layer, so the calculation doesn't show which way it moves a threshold.", "threshold_shift_of_all_cells_V": {"mean": -0.244, "standard_error": 0.07, "cells": 128, "mean_from_the_stack_with_no_layer": 0.021}, "r2SCAN": {"vacuum_step_hafnia_less_silica_eV": -1.68, "slab_gap_eV": 4.119, "highest_filled_state_shares": {"Si": 0.0, "O": 0.93, "Hf": 0.02, "Gd": 0.04, "Zr": 0.0}, "lowest_empty_state_shares": {"Si": 0.0, "O": 0.15, "Hf": 0.85, "Gd": 0.0, "Zr": 0.0}, "threshold_shift_V": 0.207, "largest_force_left_eV_per_angstrom": 0.894, "dopants": {"Gd": {"effective_coordination_number": 5.19, "oxygen_bond_angstrom": 2.275, "share_of_its_oxygens_on_Si": 0.44, "share_of_its_oxygens_on_Hf": 0.48}, "Zr": {"effective_coordination_number": 4.24, "oxygen_bond_angstrom": 2.026, "share_of_its_oxygens_on_Si": 0.67, "share_of_its_oxygens_on_Hf": 0.22}}, "Si_O_Si_bridges": 41, "oxygens_on_one_Si": 14, "O_O_bonds": 0}, "structure_from_the_learned_potentials": {"cell_angstrom": [10.5, 10.5, 29.0], "elements": "Si Si O O O O O Si O O Si O O O Si O O O Si O O Si Si O O O O Si O O O O Si O Si O Si O Si O O O O O Si O Si Si Si O O Si Si O O O O O O Si O O O O O Si O Si Si O Si O O O O Hf O Hf Hf Hf O O O O O O Hf Hf Hf O O O Hf Hf Hf O O O O O Hf O O O O Hf Hf O O Hf O Hf O O O Hf Hf O O O Hf Hf O O Hf O Hf Hf O Hf O Hf O O O O O O O O O O O O O Gd Zr O O Zr Gd O O Gd O Gd O O Gd O O O O Gd O", "tags": "000111010100000011001001000110110001111011011111100000000101101100010110222122122112112112122112112122221111222212121212121111222122111111112222111111111111111111111", "positions_angstrom": [[7.484, 8.54, 6.185], [7.099, 0.85, 6.174], [1.597, 6.34, 5.843], [5.996, 0.34, 12.264], [5.287, 4.805, 12.13], [8.47, 0.66, 11.363], [4.735, 9.194, 8.852], [2.189, 10.389, 11.031], [6.748, 2.186, 5.307], [0.571, 0.143, 11.077], [2.865, 2.581, 6.31], [6.34, 3.605, 7.418], [8.898, 7.745, 6.232], [1.711, 3.65, 5.873], [1.023, 4.974, 6.484], [5.766, 0.5, 7.073], [4.81, 7.052, 13.816], [10.456, 4.626, 13.79], [5.43, 6.338, 5.949], [4.28, 2.982, 5.67], [6.575, 2.586, 11.121], [6.027, 9.98, 8.324], [9.657, 0.68, 8.004], [10.019, 3.098, 11.462], [5.428, 6.012, 7.564], [2.886, 7.628, 7.8], [1.308, 4.886, 8.086], [4.441, 5.497, 13.384], [1.07, 5.905, 10.626], [9.919, 5.189, 6.292], [6.556, 0.32, 9.615], [9.282, 9.267, 13.855], [6.574, 5.019, 8.2], [10.076, 2.051, 8.798], [5.82, 3.424, 5.877], [1.565, 3.248, 10.071], [6.866, 0.976, 11.055], [2.887, 5.734, 12.909], [9.764, 8.021, 12.947], [6.456, 7.503, 5.519], [2.95, 1.082, 10.224], [9.747, 4.562, 9.395], [7.07, 8.876, 7.733], [8.88, 6.727, 13.443], [5.588, 3.885, 10.838], [6.392, 4.807, 9.773], [9.144, 5.434, 14.418], [6.054, 0.67, 13.874], [9.583, 10.058, 10.765], [3.097, 2.569, 7.909], [2.08, 8.963, 5.714], [1.762, 10.338, 6.544], [2.645, 7.499, 6.195], [8.332, 1.097, 7.194], [2.472, 10.2, 7.988], [7.482, 9.965, 5.373], [10.321, 6.966, 8.243], [2.531, 8.975, 10.231], [4.007, 6.961, 5.506], [0.411, 5.716, 9.188], [2.721, 10.23, 12.544], [2.395, 1.121, 5.789], [9.416, 10.045, 9.144], [4.194, 3.375, 10.175], [0.201, 0.15, 6.873], [9.241, 6.435, 7.122], [7.943, 5.784, 7.813], [10.402, 3.17, 9.905], [3.154, 8.936, 8.722], [9.394, 8.588, 11.42], [2.951, 2.556, 9.538], [5.884, 4.93, 5.221], [5.628, 4.132, 21.763], [5.63, 7.632, 21.756], [8.155, 0.638, 21.957], [0.37, 7.768, 19.605], [8.152, 7.636, 21.954], [4.371, 0.632, 23.34], [5.402, 0.582, 19.465], [9.621, 4.134, 23.352], [2.901, 7.629, 21.947], [4.18, 0.85, 17.781], [4.368, 2.376, 19.763], [0.38, 0.645, 21.758], [9.457, 10.46, 17.057], [4.133, 5.988, 19.724], [4.372, 4.13, 23.345], [8.022, 2.536, 18.391], [2.874, 5.909, 18.188], [5.661, 2.384, 23.72], [10.341, 1.152, 14.748], [0.377, 4.132, 21.769], [9.621, 7.635, 23.341], [5.44, 4.17, 19.576], [8.075, 5.889, 17.586], [3.222, 2.378, 23.774], [1.63, 9.359, 20.141], [4.031, 7.243, 17.173], [0.413, 9.387, 23.703], [1.525, 4.208, 18.061], [1.789, 9.383, 22.236], [0.379, 7.631, 21.758], [2.905, 0.635, 21.949], [3.222, 9.38, 23.761], [1.476, 0.605, 17.996], [0.487, 0.518, 19.715], [2.943, 2.424, 18.161], [7.061, 0.657, 18.207], [8.471, 5.89, 23.773], [9.624, 0.636, 23.343], [5.632, 0.642, 21.761], [1.785, 2.382, 22.248], [9.628, 9.565, 19.642], [5.66, 9.383, 23.707], [1.648, 2.387, 20.065], [7.037, 5.884, 22.245], [0.089, 1.632, 16.63], [8.152, 4.135, 21.966], [8.819, 2.638, 16.533], [3.222, 5.885, 23.771], [5.481, 7.592, 19.669], [7.04, 9.387, 22.244], [6.701, 3.996, 17.872], [9.066, 4.506, 18.822], [8.102, 9.199, 18.314], [6.883, 2.525, 20.114], [4.37, 7.629, 23.335], [1.785, 5.879, 22.248], [8.474, 9.386, 23.772], [0.332, 4.045, 19.606], [0.411, 5.887, 23.719], [7.037, 2.386, 22.25], [4.396, 9.277, 19.3], [9.907, 2.103, 18.966], [9.32, 5.762, 15.998], [7.83, 8.667, 16.337], [6.696, 5.812, 20.105], [6.727, 5.814, 16.054], [6.841, 9.311, 20.074], [4.056, 4.148, 17.92], [8.473, 2.385, 23.779], [5.661, 5.884, 23.712], [0.413, 2.382, 23.722], [2.901, 4.131, 21.963], [6.679, 7.555, 18.095], [9.299, 2.577, 13.403], [8.426, 10.226, 15.248], [2.037, 2.251, 16.228], [9.21, 7.353, 18.539], [1.361, 4.552, 12.287], [2.966, 9.37, 17.473], [0.81, 7.718, 13.142], [1.614, 7.586, 18.073], [5.81, 7.695, 15.782], [7.5, 1.433, 14.207], [6.312, 3.738, 15.481], [1.268, 5.885, 20.052], [4.591, 4.526, 14.636], [2.812, 8.228, 13.542], [8.014, 4.261, 14.145], [6.285, 9.807, 14.717], [4.904, 1.652, 14.398], [2.943, 9.533, 15.287], [2.73, 1.323, 14.313], [2.014, 2.864, 12.938]]}, "structure_after_r2SCAN": {"cell_angstrom": [10.5, 10.5, 29.0], "elements": "Si Si O O O O O Si O O Si O O O Si O O O Si O O Si Si O O O O Si O O O O Si O Si O Si O Si O O O O O Si O Si Si Si O O Si Si O O O O O O Si O O O O O Si O Si Si O Si O O O O Hf O Hf Hf Hf O O O O O O Hf Hf Hf O O O Hf Hf Hf O O O O O Hf O O O O Hf Hf O O Hf O Hf O O O Hf Hf O O O Hf Hf O O Hf O Hf Hf O Hf O Hf O O O O O O O O O O O O O Gd Zr O O Zr Gd O O Gd O Gd O O Gd O O O O Gd O", "tags": "000111010100000011001001000110110001111011011111100000000101101100010110222122122112112112122112112122221111222212121212121111222122111111112222111111111111111111111", "positions_angstrom": [[7.484, 8.54, 6.185], [7.099, 0.85, 6.174], [1.597, 6.34, 5.843], [6.025, 0.332, 12.201], [5.361, 4.628, 12.132], [8.527, 0.634, 11.327], [4.735, 9.194, 8.852], [2.226, 10.372, 11.048], [6.748, 2.186, 5.307], [0.617, 0.137, 11.092], [2.865, 2.581, 6.31], [6.34, 3.605, 7.418], [8.898, 7.745, 6.232], [1.711, 3.65, 5.873], [1.023, 4.974, 6.484], [5.766, 0.5, 7.073], [5.047, 6.934, 13.606], [10.498, 4.652, 13.735], [5.43, 6.338, 5.949], [4.28, 2.982, 5.67], [6.673, 2.549, 11.033], [6.027, 9.98, 8.324], [9.657, 0.68, 8.004], [10.104, 3.104, 11.46], [5.428, 6.012, 7.564], [2.886, 7.628, 7.8], [1.308, 4.886, 8.086], [4.488, 5.448, 13.255], [1.113, 6.039, 10.557], [9.919, 5.189, 6.292], [6.604, 0.296, 9.585], [9.361, 9.394, 13.791], [6.574, 5.019, 8.2], [10.076, 2.051, 8.798], [5.82, 3.424, 5.877], [1.6, 3.283, 10.001], [6.935, 0.941, 11.013], [2.991, 5.852, 12.696], [9.811, 8.078, 12.954], [6.456, 7.503, 5.519], [2.962, 1.084, 10.245], [9.776, 4.578, 9.434], [7.07, 8.876, 7.733], [8.93, 6.784, 13.462], [5.658, 3.812, 10.785], [6.421, 4.814, 9.773], [9.146, 5.419, 14.349], [6.13, 0.649, 13.799], [9.639, 10.036, 10.751], [3.097, 2.569, 7.909], [2.08, 8.963, 5.714], [1.762, 10.338, 6.544], [2.645, 7.499, 6.195], [8.332, 1.097, 7.194], [2.472, 10.2, 7.988], [7.482, 9.965, 5.373], [10.321, 6.966, 8.243], [2.558, 8.963, 10.246], [4.007, 6.961, 5.506], [0.416, 5.734, 9.162], [2.804, 10.214, 12.557], [2.395, 1.121, 5.789], [9.471, 10.023, 9.13], [4.264, 3.333, 10.12], [0.201, 0.15, 6.873], [9.241, 6.435, 7.122], [7.943, 5.784, 7.813], [10.445, 3.168, 9.896], [3.154, 8.936, 8.722], [9.457, 8.566, 11.397], [2.98, 2.55, 9.534], [5.884, 4.93, 5.221], [5.876, 3.827, 21.458], [5.878, 7.328, 21.451], [8.404, 0.334, 21.652], [0.559, 7.456, 19.321], [8.401, 7.332, 21.649], [4.62, 0.327, 23.035], [5.736, 0.31, 19.24], [9.869, 3.83, 23.047], [3.15, 7.324, 21.642], [4.46, 0.539, 17.625], [4.63, 2.083, 19.571], [0.629, 0.34, 21.453], [9.852, 10.167, 16.835], [4.335, 5.524, 19.703], [4.621, 3.825, 23.04], [8.272, 2.265, 18.064], [3.025, 5.534, 18.174], [5.909, 2.079, 23.415], [10.943, 1.191, 14.44], [0.625, 3.828, 21.464], [9.87, 7.33, 23.036], [5.652, 3.849, 19.314], [8.064, 5.652, 17.508], [3.47, 2.073, 23.469], [1.864, 9.049, 19.804], [4.387, 6.985, 17.598], [0.661, 9.082, 23.398], [1.727, 3.884, 17.846], [2.038, 9.078, 21.93], [0.627, 7.326, 21.453], [3.154, 0.33, 21.644], [3.471, 9.075, 23.456], [1.774, 0.358, 17.767], [0.696, 0.21, 19.427], [3.213, 2.08, 17.995], [7.356, 0.377, 17.85], [8.72, 5.585, 23.468], [9.873, 0.331, 23.038], [5.88, 0.338, 21.456], [2.034, 2.078, 21.943], [9.876, 9.256, 19.422], [5.909, 9.078, 23.402], [1.882, 2.074, 19.804], [7.286, 5.58, 21.94], [0.445, 1.345, 16.388], [8.401, 3.831, 21.661], [9.077, 2.161, 16.177], [3.471, 5.58, 23.466], [5.562, 7.252, 19.351], [7.288, 9.082, 21.939], [6.896, 3.642, 17.57], [9.247, 4.165, 18.554], [8.338, 8.92, 18.126], [7.164, 2.169, 19.803], [4.618, 7.325, 23.03], [2.033, 5.575, 21.943], [8.722, 9.081, 23.467], [0.511, 3.704, 19.334], [0.66, 5.582, 23.414], [7.285, 2.081, 21.945], [4.651, 9.054, 19.283], [10.146, 1.811, 18.683], [9.332, 5.595, 15.943], [7.932, 8.571, 16.146], [6.946, 5.499, 19.652], [6.681, 5.693, 16.03], [7.12, 9.141, 19.818], [4.266, 3.863, 17.719], [8.722, 2.08, 23.474], [5.909, 5.579, 23.407], [0.661, 2.077, 23.417], [3.15, 3.826, 21.658], [6.911, 7.414, 17.928], [9.393, 2.523, 13.401], [8.441, 10.224, 15.262], [2.375, 2.065, 16.092], [9.382, 7.06, 18.355], [1.328, 4.79, 12.186], [3.204, 9.009, 17.514], [0.865, 7.73, 13.104], [1.788, 7.182, 17.802], [5.794, 7.693, 15.627], [7.566, 1.412, 14.096], [6.233, 3.691, 15.284], [1.53, 5.572, 19.776], [4.421, 4.508, 14.543], [2.966, 8.098, 13.468], [8.024, 4.259, 14.009], [6.371, 9.8, 14.642], [5.004, 1.643, 14.346], [3.609, 8.641, 15.421], [2.778, 1.664, 13.934], [2.271, 3.168, 12.638]]}, "run_times": ["melt and quench of 2 cells with the learned potential PET-MAD, 64 runs (165 atoms): 2,067 to 12,737 s each on 4 vCPUs (AMD EPYC, Intel Xeon).", "r²SCAN relaxation in VASP, 128 runs (165 atoms): 1,001 to 4,158 s each on 16 vCPUs (AMD EPYC, Intel Xeon).", "HSE06 single point in VASP, 4 runs (165 atoms): 1,374 to 1,859 s each on 16 vCPUs (AMD EPYC, Intel Xeon)."]}